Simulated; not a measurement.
{"formula": "Zr2RhSi", "space_group": "Amm2", "property": "orbital make-up of the electronic states", "method": {"name": "r²SCAN, with Löwdin's projections of the states", "program": "our DFT code", "known_error": "In our tests on 61 crystals, our DFT code and VASP agreed within 0.05 eV on a centre and 1 point on a share nine times in ten, but another choice of orbitals often changes a share by 10 to 60% of itself, and typically moves a centre by 0.1 eV, or by 0.3 for an early metal's d and 0.7 for a metal's p."}, "notes": ["Our DFT code projects the states on free atoms' orbitals, made orthogonal by Löwdin's method, and our own script averages over energy, so counts and shares are approximate.", "A shell's centre is the mean energy of the middle 80% of its filled states, over all its element's atoms, and its marks are the means around their 10% and 90% points. Its count includes its share of the bonds, so a formally empty shell has one too.", "Energies are from the Fermi level, and states are counted down to −12 eV, or −17 for Zr 4d and Si 3p. A shell may have gaps between its marks, so its centre is a mean and needn't be a level. Weight in a distant band can pull a mark far out, and the centre too.", "Densities of states are of both spins, and are converged to about 5%, except beside narrow peaks and in dips. Those at the Fermi level are averaged over about 0.1 eV, so beside a steep edge they take in its tail.", "The rest of the states lies in shells that aren't named, such as most elements' outer s, or in no orbital, as between the atoms. Most metals' empty p shells aren't projected on, so their neighbours' counts and shares take in part of that weight."], "values": {"filled_shells": {"Zr 4d": {"electrons_per_atom": 3.0, "centre_eV": -2.37, "lower_mark_eV": -5.2, "upper_mark_eV": -0.4}, "Rh 4d": {"electrons_per_atom": 8.3, "centre_eV": -3.23, "lower_mark_eV": -4.5, "upper_mark_eV": -1.5}, "Si 3p": {"electrons_per_atom": 3.1, "centre_eV": -3.19, "lower_mark_eV": -5.0, "upper_mark_eV": -1.0}}, "states_at_the_fermi_level_per_eV_per_atom": 0.83, "mean_states_per_eV_per_atom_in_ranges_from_the_fermi_level": {"−1.5 to 0 eV": 0.64, "−0.3 to 0 eV": 0.64, "0 to 0.3 eV": 0.93, "0 to 1.5 eV": 0.75}, "shares_at_the_fermi_level_percent": {"Zr 4d": 62, "Rh 4d": 18, "Si 3p": 7, "the rest": 12}, "states_at_the_fermi_level_per_eV_per_atom_of_its_element": {"Zr 4d": 1.04, "Rh 4d": 0.61, "Si 3p": 0.25}}, "structure": {"cell": {"a": 3.939, "b": 3.655, "c": 10.177}, "sites": [["Zr", "2a", 0, 0, 0], ["Zr", "2b", 0.5, 0, 0.2886], ["Rh", "2a", 0, 0, 0.7229], ["Si", "2b", 0.5, 0, 0.5633]], "relaxed_in": "r²SCAN", "starting_structure": "a calculated one from the Alexandria database"}, "ground_state": {"method": "r²SCAN", "program": "our DFT code", "energy_above_hull_meV_per_atom": 82, "magnetic_order": "none"}, "notes_on_the_results": {"notes": ["Within 1.5 eV of the Fermi level the density of states, per eV and atom and averaged over about 0.1 eV, is highest (0.97) at +0.25 eV. Within 1.5 eV of the Fermi level it is lowest (0.43) at −0.35 eV."]}, "run_times": {"this_property": ["Our DFT code, r²SCAN single point with density of states (4 atoms, 900 k-points, 6,137-point k-mesh for the density of states): 18 s on 16 vCPUs (AMD EPYC)."]}}